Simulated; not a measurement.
{"formula": "VMo5B4", "space_group": "P4/m", "property": "optical response and colour of a metal", "method": {"name": "r²SCAN", "program": "dft", "known_error": "In our tests on 21 metals, its reflectance near 633 nm missed the measured one by 4 percentage points in the median, but by 19 to 28 in copper, TiN and AuAl₂, and in an earlier test by 38 in VN."}, "notes": ["The spectrum is that of independent particles, without local fields or spin–orbit coupling. The free electrons' damping isn't calculated, but taken as 0.1 eV. The transitions between bands are smeared by 0.1 eV, and their lifetimes, which would smooth peaks and dips, are left out.", "A reflectance is a flat surface's at normal incidence, and the colour is that of its mirror reflection in daylight. They and ε are means over polarisations. The film is free-standing and has that mean ε, and the sunlight is AM1.5G. The sphere is far smaller than the wavelength, and a value for a range is a mean over photon energy.", "The lowest plasmon is taken as the first energy at which ε₁ rises through zero with an ε₂ under 2, or under 5 if that zero is sharp."], "structure": {"cell": {"a": 5.945, "c": 3.133}, "sites": [["V", "1a", 0, 0, 0], ["Mo", "1c", 0.5, 0.5, 0], ["Mo", "4k", 0.1717, 0.3199, 0.5], ["B", "4j", 0.112, 0.6138, 0]], "relaxed_in": "r²SCAN", "starting_structure": "a calculated one, made by putting other elements into a structure from the Materials Project or the Crystallography Open Database and relaxing it with the learned potential PET-OMat"}, "values": {"unscreened_plasma_energy_of_free_electrons_eV": 5.01, "least_unscreened_plasma_energy_over_polarisations_eV": 3.79, "polarisation_of_plasmon_and_onset": "across c", "lowest_plasmon_eV": null, "interband_onset_eV": null, "reflectance_percent": {"450 nm": 52, "550 nm": 54, "633 nm": 59, "650 nm": 60}, "permittivity_at_633_nm": {"ε1": -4.1, "ε2": 22}, "interband_ε2": {"0.5 eV": 111, "0.75 eV": 58, "1 eV": 42, "1.25 eV": 41, "1.5 eV": 36, "2 eV": 21, "3 eV": 19, "5 eV": 14}, "plasmonic_quality_−ε1/ε2_at_633_nm": 0.19, "colour_CIELAB": {"L*": 79, "a*": 2, "b*": 3, "C*": 3}, "sunlight_absorbed_by_an_opaque_piece_percent": 37, "daylight_through_a_10_nm_film_percent": 21, "width_of_hyperbolic_range_eV": 0.0, "absorption_of_a_small_sphere_in_water_um2_per_um3": {"400 to 700 nm": 12, "700 to 1350 nm": 3.9}, "mean_interband_ε2_from_800_to_2500_nm": 53}, "ground_state": {"method": "r²SCAN", "program": "dft", "energy_above_hull_meV_per_atom": 13, "magnetic_order": "none"}, "notes_on_the_results": {"notes": ["The free electrons' plasma energy is 5.01 eV (5.5 across c and 3.8 along c). The plasmon is given for light polarised across c, where the crystal conducts best. That polarisation's ε₁ first rises through zero at 2.10 eV, but with an ε₂ of 21 that is too damped to count as a plasmon. That polarisation has no plasmon up to 24 eV.", "For light polarised across c, the ε₂ of the transitions between bands is already over 1 at 0.3 eV, the lowest energy that is looked at, so no onset is given.", "At 633 nm, depending on the polarisation, it reflects 58% across c and 61% along c, a contrast of 2 points by the unrounded values.", "The absorption of a small sphere of it in water has no strong, clear peak between 0.5 and 5 eV, but rises to 37 μm² per μm³ by 5 eV. The sphere's plasmon needs ε₁ near −3.5 and a small ε₂.", "From 4.15 eV to 5.31 eV, ε₁ is negative for one polarisation and positive for another, and that is the widest of several such stretches. But to count as hyperbolic it has to be larger in size than ε₂ in both, and no such range is 0.05 eV wide. Within that stretch it comes nearest at 4.52 eV, where ε is −2.1 + 15i across c and 1.7 + 16i along c."]}, "run_times": {"this_property": ["r²SCAN single point with independent-particle optics (10 atoms, 500 k-points, 117 bands, k·p interpolation between the k-points): 84 s on 4 vCPUs (AMD EPYC)."]}}